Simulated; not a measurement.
{"material": "amorphous La₀.₆Hf₀.₄O₁.₇ on 4H-SiC", "family": "amorphous insulators on GaN and silicon carbide", "design": {"channel": "4H-SiC", "host": "La", "guest": "Hf", "share": 0.4, "nitrogen": 0}, "what": "one cell of amorphous La₀.₆Hf₀.₄O₁.₇", "formula": "Hf15La22O63", "method": "Quenched from the melt with the learned potential PET-MAD, which also gave the vibrations, and relaxed with its cell in r²SCAN (our DFT code). The gap with vibrations is from one snapshot, so its difference from the gap at rest is noisy. A gap is at Γ. It passes over one filled level for every 20 anions, and up to as many empty ones that are spread over fewer than ten atoms. The optical permittivity is from r²SCAN in VASP.", "check_against_measurements": {"summary": "Barriers for holes were compared with 18 photoemission values from three groups, mostly of simple oxides on GaN. A change of insulator within one group's values was 0.63 eV off, against 1.03 eV for predicting no change, but among the metal oxides alone it was hardly better than predicting no change. Barriers for electrons failed the same check (1.6 eV off, no better than no change), and oxynitrides, the interface's own dipole and the other properties are unchecked.", "properties": {"barrier for holes": {"bar": "missed, with an error in a change of 0.63 eV, where 0.5 was allowed and predicting no change gives 1.03", "least_change_taken_as_resolved": "0.65 eV"}}, "failed": {"barrier for electrons": "an error in a change of 1.63 eV, against a bar of 0.50 and 1.60 for predicting no change"}}, "known_limit": "Against 12 measured cases on GaN and SiC, ten of this method's conduction edges were within about 0.8 eV, as often high as low. MgO's was about 3 eV too low, and that of an oxide of Al and Ti 1.5 eV too high. So a change in the barrier for electrons between insulators was no better than predicting none.", "caveats": ["By our own rule, a cell is partly crystallised if its cations' strongest Bragg peak is over half a perfect crystal's. Glassy ones have 0.15 to 0.4 of it, and some lie between.", "The hybrid's gaps of these glasses can miss those of real films by about 2 eV either way. Silica's is 9.9 eV against a measured 8.9 (Afanas'ev and Stesmans, 2000), and MgO's barriers on GaN are 2.3 eV for holes and 0.1 for electrons, against a measured 1.2 and 2.8 (Supardan and colleagues, 2019)."], "quench_ps": 13.8, "partly_crystallised": false, "density_g_cm3": 7.128, "optical_permittivity_zz": 4.096, "gap_ev": {"r2scan": 4.202, "hse06": 5.237, "dielectric_dependent_pbe0": 5.931, "dielectric_dependent_pbe0_with_vibrations": 5.697}, "cations": {"Hf": {"anions_around": 5.867, "median_bond_angstrom": 2.083}, "La": {"anions_around": 7.0, "median_bond_angstrom": 2.484}}, "largest_force_left_ev_angstrom": 0.034, "structure_from_learned_potential": {"lattice_angstrom": [[11.596, 0.0, 0.0], [0.0, 11.596, 0.0], [0.0, 0.0, 11.596]], "sites_fractional": [["O", 0.0337, 0.676, 0.7903], ["Hf", 0.2107, 0.199, 0.0683], ["La", 0.3926, 0.6869, 0.869], ["O", 0.4168, 0.4771, 0.9346], ["Hf", 0.2585, 0.6904, 0.1479], ["O", 0.253, 0.5012, 0.7348], ["O", 0.7655, 0.4621, 0.878], ["Hf", 0.6339, 0.2072, 0.7131], ["O", 0.2995, 0.8145, 0.5276], ["La", 0.2188, 0.2111, 0.4023], ["La", 0.6209, 0.1806, 0.0154], ["O", 0.5689, 0.6099, 0.7928], ["O", 0.5789, 0.3467, 0.8152], ["O", 0.2241, 0.5194, 0.1266], ["O", 0.1956, 0.0552, 0.536], ["La", 0.4025, 0.5118, 0.4973], ["O", 0.2549, 0.0813, 0.2149], ["O", 0.5157, 0.3919, 0.599], ["La", 0.3816, 0.3466, 0.7721], ["O", 0.5985, 0.1587, 0.2176], ["O", 0.248, 0.0603, 0.9495], ["Hf", 0.8804, 0.9978, 0.0409], ["O", 0.1898, 0.3085, 0.2043], ["O", 0.0295, 0.1338, 0.3559], ["O", 0.3236, 0.6931, 0.3187], ["O", 0.7499, 0.1292, 0.8195], ["O", 0.5917, 0.6578, 0.515], ["O", 0.664, 0.7775, 0.2855], ["O", 0.7708, 0.9032, 0.6883], ["La", 0.689, 0.0089, 0.3533], ["La", 0.8175, 0.471, 0.0867], ["La", 0.7166, 0.7773, 0.8655], ["O", 0.8315, 0.6771, 0.468], ["O", 0.5022, 0.4686, 0.3334], ["O", 0.7891, 0.6833, 0.6911], ["O", 0.5143, 0.1295, 0.8302], ["La", 0.1008, 0.8379, 0.9012], ["O", 0.2348, 0.8601, 0.1186], ["La", 0.0723, 0.465, 0.2641], ["O", 0.4187, 0.682, 0.0866], ["O", 0.602, 0.9031, 0.5073], ["O", 0.9344, 0.1212, 0.6329], ["O", 0.6661, 0.6378, 0.0125], ["La", 0.9056, 0.78, 0.2834], ["Hf", 0.4321, 0.1008, 0.2084], ["O", 0.1973, 0.5706, 0.4932], ["La", 0.4704, 0.8036, 0.4123], ["La", 0.405, 0.4216, 0.1462], ["Hf", 0.8724, 0.0222, 0.761], ["O", 0.4885, 0.9512, 0.2784], ["La", 0.1432, 0.151, 0.774], ["La", 0.8907, 0.2967, 0.5104], ["O", 0.9802, 0.4284, 0.9881], ["Hf", 0.4034, 0.0002, 0.8821], ["O", 0.329, 0.0637, 0.726], ["O", 0.089, 0.9457, 0.7153], ["La", 0.6951, 0.5808, 0.3464], ["La", 0.145, 0.5011, 0.9166], ["O", 0.0024, 0.8764, 0.0939], ["O", 0.8678, 0.5954, 0.2267], ["O", 0.5133, 0.8507, 0.8947], ["O", 0.6115, 0.391, 0.0722], ["La", 0.5926, 0.2832, 0.4023], ["Hf", 0.1257, 0.9639, 0.192], ["O", 0.4776, 0.0236, 0.0475], ["O", 0.6212, 0.157, 0.5541], ["Hf", 0.1391, 0.4378, 0.6028], ["O", 0.1016, 0.8854, 0.3415], ["La", 0.5593, 0.831, 0.111], ["Hf", 0.9559, 0.6663, 0.6393], ["O", 0.2975, 0.8567, 0.805], ["Hf", 0.5987, 0.4941, 0.9258], ["Hf", 0.9117, 0.1761, 0.2334], ["Hf", 0.177, 0.728, 0.4206], ["O", 0.8955, 0.8976, 0.887], ["O", 0.7356, 0.4223, 0.4623], ["O", 0.2087, 0.6837, 0.9689], ["O", 0.0495, 0.1097, 0.1137], ["Hf", 0.7291, 0.7964, 0.5517], ["O", 0.4093, 0.2193, 0.338], ["O", 0.7262, 0.9216, 0.0349], ["La", 0.8941, 0.3066, 0.8459], ["O", 0.8297, 0.8996, 0.448], ["O", 0.7939, 0.1869, 0.3655], ["O", 0.1011, 0.671, 0.2715], ["O", 0.9773, 0.1086, 0.8798], ["Hf", 0.2501, 0.9316, 0.6473], ["O", 0.0612, 0.3292, 0.721], ["O", 0.9137, 0.348, 0.2258], ["O", 0.773, 0.3142, 0.68], ["O", 0.8617, 0.9968, 0.2232], ["La", 0.6875, 0.5005, 0.6552], ["O", 0.0488, 0.7704, 0.536], ["O", 0.2818, 0.3423, 0.5662], ["La", 0.0064, 0.9857, 0.4982], ["O", 0.968, 0.5038, 0.6055], ["O", 0.078, 0.3624, 0.4496], ["O", 0.821, 0.1668, 0.0676], ["O", 0.2087, 0.2954, 0.9213], ["O", 0.3871, 0.2318, 0.085]]}, "structure_after_r2scan": {"lattice_angstrom": [[11.837, -0.042, 0.114], [-0.042, 11.757, 0.293], [0.114, 0.293, 11.293]], "sites_fractional": [["O", 0.033, 0.6665, 0.8178], ["Hf", 0.2176, 0.2001, 0.0677], ["La", 0.4006, 0.6888, 0.8712], ["O", 0.4287, 0.4872, 0.9495], ["Hf", 0.2566, 0.6981, 0.1466], ["O", 0.262, 0.4958, 0.7216], ["O", 0.775, 0.4739, 0.9122], ["Hf", 0.628, 0.2352, 0.7044], ["O", 0.2916, 0.7926, 0.5432], ["La", 0.2194, 0.1972, 0.4133], ["La", 0.6234, 0.1629, 0.001], ["O", 0.5798, 0.6056, 0.7864], ["O", 0.5946, 0.339, 0.8732], ["O", 0.2406, 0.5255, 0.1493], ["O", 0.1941, 0.0258, 0.5167], ["La", 0.3965, 0.4983, 0.5256], ["O", 0.2573, 0.0689, 0.2051], ["O", 0.5213, 0.3661, 0.6347], ["La", 0.3953, 0.3388, 0.8222], ["O", 0.5943, 0.1583, 0.2115], ["O", 0.2552, 0.0787, 0.932], ["Hf", 0.883, 0.0177, 0.0281], ["O", 0.2036, 0.3035, 0.2081], ["O", 0.05, 0.1093, 0.3371], ["O", 0.3171, 0.7223, 0.3169], ["O", 0.7442, 0.1346, 0.8076], ["O", 0.5391, 0.6268, 0.5017], ["O", 0.6465, 0.7795, 0.2749], ["O", 0.8379, 0.9139, 0.6417], ["La", 0.7003, 0.9991, 0.3088], ["La", 0.8265, 0.4368, 0.1157], ["La", 0.7051, 0.7848, 0.8488], ["O", 0.7804, 0.655, 0.4632], ["O", 0.4724, 0.446, 0.3491], ["O", 0.7959, 0.6931, 0.6895], ["O", 0.5038, 0.1437, 0.8159], ["La", 0.1025, 0.8351, 0.9121], ["O", 0.2073, 0.8609, 0.1067], ["La", 0.0946, 0.4594, 0.2815], ["O", 0.4122, 0.7061, 0.0797], ["O", 0.6223, 0.8921, 0.504], ["O", 0.9534, 0.137, 0.6253], ["O", 0.646, 0.6742, 0.0004], ["La", 0.914, 0.7628, 0.2578], ["Hf", 0.4293, 0.0964, 0.2058], ["O", 0.1962, 0.5519, 0.4767], ["La", 0.4666, 0.8079, 0.427], ["La", 0.4016, 0.4144, 0.1583], ["Hf", 0.8715, 0.0391, 0.7515], ["O", 0.4887, 0.951, 0.2777], ["La", 0.1479, 0.1591, 0.761], ["La", 0.8746, 0.2981, 0.4958], ["O", 0.9897, 0.4188, 0.0047], ["Hf", 0.4003, 0.005, 0.8664], ["O", 0.3317, 0.051, 0.7035], ["O", 0.0916, 0.946, 0.7224], ["La", 0.6557, 0.5824, 0.3145], ["La", 0.1413, 0.4991, 0.9144], ["O", 0.9937, 0.8872, 0.0833], ["O", 0.8435, 0.595, 0.2155], ["O", 0.5173, 0.8648, 0.8714], ["O", 0.6163, 0.4488, 0.1196], ["La", 0.5874, 0.273, 0.3903], ["Hf", 0.115, 0.9711, 0.1947], ["O", 0.4695, 0.0229, 0.0384], ["O", 0.6481, 0.1702, 0.553], ["Hf", 0.1352, 0.4246, 0.6126], ["O", 0.0937, 0.8698, 0.3399], ["La", 0.5539, 0.8413, 0.1003], ["Hf", 0.9624, 0.6627, 0.6663], ["O", 0.2948, 0.857, 0.8171], ["Hf", 0.6118, 0.5051, 0.9422], ["Hf", 0.9295, 0.1759, 0.2297], ["Hf", 0.1754, 0.7208, 0.4237], ["O", 0.8655, 0.9104, 0.8856], ["O", 0.7176, 0.4181, 0.4336], ["O", 0.2113, 0.6773, 0.9697], ["O", 0.058, 0.1187, 0.0992], ["Hf", 0.7577, 0.8057, 0.5336], ["O", 0.4056, 0.1989, 0.343], ["O", 0.7154, 0.9784, 0.057], ["La", 0.8864, 0.3148, 0.8553], ["O", 0.8472, 0.8807, 0.4063], ["O", 0.8046, 0.1676, 0.3578], ["O", 0.0971, 0.6634, 0.2718], ["O", 0.9692, 0.1091, 0.8769], ["Hf", 0.2446, 0.9206, 0.65], ["O", 0.0573, 0.3427, 0.7543], ["O", 0.9343, 0.3413, 0.2665], ["O", 0.7679, 0.341, 0.6794], ["O", 0.8815, 0.0069, 0.2122], ["La", 0.69, 0.5234, 0.6249], ["O", 0.047, 0.7584, 0.5463], ["O", 0.2464, 0.2927, 0.6091], ["La", 0.0016, 0.9755, 0.4984], ["O", 0.9747, 0.5102, 0.6163], ["O", 0.0751, 0.3475, 0.4651], ["O", 0.8343, 0.197, 0.0652], ["O", 0.2179, 0.3076, 0.9251], ["O", 0.3936, 0.2323, 0.0754]]}, "run_times": ["r²SCAN and HSE06 on the channel's crystal in our DFT code (8 atoms): 8 s on 16 vCPUs (Intel Xeon).", "melt, quench and vibrations of the glass with PET-MAD, 6 runs (100 atoms): 1,805 to 3,463 s each on 4 vCPUs (AMD EPYC).", "r²SCAN relaxation of the glass in our DFT code, 6 runs (100 atoms): 272 to 474 s each on 16 vCPUs (AMD EPYC, Intel Xeon).", "levels of the glass in our DFT code, once with HSE06 and twice with dielectric-dependent PBE0, 6 runs (100 atoms): 453 to 999 s each on 16 vCPUs (AMD EPYC, Intel Xeon).", "melt and quench of the insulator on the channel with PET-MAD, 10 runs (269 atoms): 678 to 1,747 s each on 16 vCPUs (AMD EPYC, Intel Xeon).", "r²SCAN relaxation of the stack in our DFT code, 10 runs (365 atoms): 218 to 701 s each on 16 vCPUs (AMD EPYC, Intel Xeon)."]}